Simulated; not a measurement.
{"formula": "Sc5Re24", "space_group": "I-43m", "property": "relaxed structure and formation energy", "method": {"name": "r²SCAN", "program": "dft", "known_error": "On alloys and other crystals with few anions or none in our tests, it missed measured formation enthalpies by 0.05 eV per atom and volumes by 1.5% on average. Its competing phases and elements may have used any of our builds. Put on one zero, their energies agreed within 0.13 meV per atom in nine of ten, but about one magnetic run in fifty ended in another state."}, "notes": ["A learned potential took the relaxation's first steps, and DFT finished it. No distortion of lower symmetry was looked for, except any that an order of spins or orbitals brings, so the crystal may be unstable against one.", "The values with spin–orbit coupling rest on a further run, with no atom moved. All the others leave it out.", "The hull is built from a list of measured and predicted phases of these elements, in the same method. Most of those were relaxed by a learned potential and then loosely by DFT, which in a few left the potential's cell as it was.", "In our tests the cohesive energies of 22 transition metals missed by 0.4 eV per atom on average, and a compound carries its elements' errors in proportion.", "The states at the Fermi level are averaged over about 0.1 eV.", "A label such as Sc1 counts that element's sites, in the structure's order.", "The formation energy is relative to hcp Sc (ferromagnetic in r²SCAN, unlike the real metal; the moments lower that metal by about 40 meV per Sc atom) and hcp Re.", "Our list of phases has no other structure of this formula, so none was compared."], "values": {"formation_energy_eV_per_atom": -0.255, "energy_above_hull_meV_per_atom": 0, "cohesive_energy_eV_per_atom": 7.19, "band_gap_eV": 0.0, "states_at_fermi_level_per_eV_per_atom": 0.46, "unenhanced_sommerfeld_coefficient_mJ_per_K2_per_mol_of_atoms": 1.07, "density_g_per_cm3": 17.11, "volume_Å3_per_atom": 15.7, "magnetic_order": "none", "formation_energy_with_spin_orbit_eV_per_atom": -0.246, "band_gap_with_spin_orbit_eV": 0.0, "states_at_fermi_level_with_spin_orbit_per_eV_per_atom": 0.49, "dimensions_of_bonding": 3, "is_polar": false, "nearest_neighbours_Å": {"Re–Re": 2.53, "Sc–Re": 2.77}, "neighbours": {"Sc1": "12 Re at 3.04 Å and 4 Sc at 3.08 Å", "Sc2": "15 Re at 2.77 to 3.23 Å and 1 Sc at 3.08 Å", "Re1": "8 Re at 2.53 to 2.88 Å and 4 Sc (2 at 2.99, 1 at 3.04 and 1 at 3.08 Å) [distorted icosahedron]", "Re2": "11 Re at 2.53 to 2.91 Å and 2 Sc at 2.77 and 3.23 Å"}, "lowest_mixture_of_other_formulas": [{"formula": "ScRe2", "space_group": "P6_3/mmc", "share_of_atoms": 0.517, "formation_energy_eV_per_atom": -0.381, "structure_is_from": "the Materials Project"}, {"formula": "Re", "share_of_atoms": 0.483}], "energy_above_that_mixture_meV_per_atom": -58}, "measured": ["Measured at an unlisted temperature: a = 9.650 Å (Dopovidi Akademii Nauk Ukrains'koi RSR, page 492, 1963; COD 1522216). The relaxed volume is 1.3% larger. In the measured cell, the relaxed fractional coordinates put every atom within 0.09 Å of its measured place.", "Measured: band gap 0 eV (A12, a metal, no gap).", "Measured: volume 15.49 Å³/atom (diffraction)."], "structure": {"cell": {"a": 9.693}, "sites": [["Sc", "2a", 0, 0, 0], ["Sc", "8c", 0.1837, 0.1837, 0.1837], ["Re", "24g", 0.0927, 0.0927, 0.715], ["Re", "24g", 0.1398, 0.1398, 0.4631]], "relaxed_in": "r²SCAN", "before_relaxation": {"source": "a measured one from the Crystallography Open Database", "space_group": "I-43m", "cell": {"a": 9.65}, "sites": [["Sc", "2a", 0, 0, 0], ["Sc", "8c", 0.183, 0.183, 0.183], ["Re", "24g", 0.089, 0.089, 0.722], ["Re", "24g", 0.144, 0.144, 0.458]]}}, "notes_on_the_results": {"notes": ["The relaxed crystal is itself among the listed phases, one from the Materials Project, and the Materials Project or the COD lists a sample in its space group.", "No lower state came from starting with parallel spins."]}, "run_times": {"relaxation_and_ground_state": ["r²SCAN single point, 2 runs (29 atoms): 26 s (5×5×5 k-mesh, light settings) and 28 s (3×3×3 k-mesh, spin-polarised) on 4 vCPUs (AMD EPYC).", "r²SCAN single point, 3 runs (29 atoms): from 14 s (5×5×5 k-mesh, spin-polarised, light settings) to 17 s (6×6×6 k-mesh) on 16 vCPUs (AMD EPYC), summing to 46 s.", "r²SCAN relaxation (29 atoms, 5×5×5 k-mesh, 4 steps): 19 s on 16 vCPUs (AMD EPYC).", "r²SCAN single point with band energies (29 atoms, 5×5×5 k-mesh, bands at 29 k-points): 16 s on 16 vCPUs (AMD EPYC).", "r²SCAN single point with density of states (29 atoms, 4×4×4 k-mesh, 8×8×8 k-mesh for the density of states): 18 s on 16 vCPUs (AMD EPYC).", "r²SCAN+SOC single point with density of states (29 atoms, 4×4×4 k-mesh, 8×8×8 k-mesh for the density of states): 71 s on 16 vCPUs (AMD EPYC).", "Together these used 49 vCPU-minutes."]}}